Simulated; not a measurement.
{"formula": "TiB", "space_group": "Pnma", "property": "dilute substitutional solute", "of": {"solute": "O", "on_the_site_of": "B"}, "method": {"name": "r²SCAN supercell, relaxed in a fixed cell and corrected for its strain", "program": "dft", "known_error": "In pure non-magnetic metals, plain r²SCAN missed 22 measured heats of solution by 0.13 eV on average and up to 0.5, 32 changes of volume by 0.6 Å³ and up to 3.8, with transition metals' the worst, and 18 bindings with a vacancy by 0.07 eV and up to 0.2, and all three heats at saturation were 0.3 to 0.7 eV too high; no compound was checked."}, "notes": ["One atom of O took the place of one of B in a supercell of 96 atoms that repeats every 11.0 Å, and the atoms were relaxed in the fixed cell."], "values": {"replaces": "B", "heat_of_solution_from_its_element_eV": -3.26, "chemical_potential_of_the_replaced_atom_for_that_heat_from_its_element_eV": -1.79, "heat_of_solution_at_saturation_eV": 2.49, "change_of_volume_Å3_per_solute_atom": 0.6}, "structure": {"cell": {"a": 6.102, "b": 3.048, "c": 4.557}, "sites": [["Ti", "4c", 0.1776, 0.25, 0.1225], ["B", "4c", 0.0301, 0.25, 0.5995]], "relaxed_in": "r²SCAN", "starting_structure": "a measured one from the Crystallography Open Database"}, "ground_state": {"method": "r²SCAN", "program": "dft", "energy_above_hull_meV_per_atom": 0, "magnetic_order": "none"}, "notes_on_the_results": {"notes": ["Its heat of solution on B is −3.26 eV, counted from O₂ molecules, so dissolving it gives off heat. That is for the growth of the host that favours the solute most, with a chemical potential, counted from the element at 0 K, of −1.79 eV for B, in equilibrium with elemental Ti. At saturation the heat on B is 2.49 eV, with chemical potentials, counted from the elements at 0 K, of −5.55 eV for O and −1.59 eV for B, in equilibrium with solid Ti₃B₄ from the Materials Project and solid Ti₂O from the Materials Project. The higher the heat at saturation, the less dissolves there. The other elements' sites weren't calculated, and may be cheaper.", "Relaxing moves the nearest atoms: 2 B by 0.27 Å outwards. The O ends 0.74 Å off the site, and as nearest neighbours has 5 Ti at 1.94 to 2.15 Å. By the cell's stress and the host's bulk modulus, each atom of O would swell the crystal by 0.6 Å³, or 6% of a mean atom's volume. This state has no moments, and no run started with one on the solute.", "No site between the atoms was calculated. The cell was relaxed again after the O had been pushed 0.3 Å off its place, so that no symmetry could hold it. That gained no more than 0.02 eV. A lower form may still have been missed. Zero-point motion and the entropy of vibrations are left out."]}, "run_times": {"this_property": ["Choice of a supercell: 2 s on 16 vCPUs (Intel Xeon).", "r²SCAN single point, 5 runs: from 7 s (8 atoms, 2,304 k-points) to 4.9 min (96 atoms, 192 k-points) on 16 vCPUs, summing to 9.1 min.", "r²SCAN relaxation in a fixed cell, 3 runs (96 atoms, 3×3×3 k-mesh): from 91 s (4 steps) to 6.3 min (10 steps) on 16 vCPUs (AMD EPYC), summing to 12 min.", "Together these used 5.6 vCPU-hours.", "Its runs, timed or not, include those on the perfect crystal, but not any shared ones behind its elements' energies and its competing phases."]}}